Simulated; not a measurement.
{"what": "The passage of one H atom through monolayer h-BN with a four-atom hole (one N and its three neighbours) whose 6 rim atoms each carry one H.", "series": ["Non-metal atoms through monolayer h-BN with a four-atom hole (one N and its three neighbours) whose 6 rim atoms each carry one H (the atom changes)", "H atoms through openings in monolayer h-BN (the opening changes)"], "method": "Plane-wave PAW DFT in VASP 6.6.1, with Gaussian smearing of 0.01 eV, and a correction of the energy for the cell's dipole. Structures, and every value that names no other method, are from r²SCAN+rVV10 on Γ alone, at its own lattice constant. Structures, paths and vibrations are on quicker settings (450 eV, coarser grids and softer datasets), and the values under energies are single points at 500 eV. At each minimum and top the next lower total moment was tried too. So was the next higher, if the free guest and the empty sheet have that much, if moments were opposed, or if the gap for turning a spin was under 1.2 eV. Where a low-lying state had two or more unpaired electrons on separate atoms, one start with those opposed was tried as well. The values of HSE06+D3(BJ), rev-vdW-DF2, RPBE+D3(0) are single points at those structures, from r²SCAN+rVV10's lowest spin state and any of another total within 0.4 eV, and not their own minima or saddles. D3 is added by the library dftd3, with no three-body term. The periodic cell is neutral, with one guest, and the sheet free-standing, with no substrate or field. Spin is collinear, with no spin–orbit coupling. Energies are static, with no zero-point or thermal terms, except where they say so.", "search": "The learned potential PET-MAD-S 1.6 proposed the structures: it dropped the atom on up to ten spots of each face (or of one, where they're alike) and put it at 16 random places in the sheet, all within 3.1 Å of the defect's middle, and relaxed 3 ways through, of which 1 had its minima relaxed in DFT. The minima and tops given here were then relaxed in r²SCAN+rVV10, with every atom free and the cell fixed, by our own optimiser. A hop's images were roughly relaxed across it, each with a spring to its proposed place, and its saddle was then converged with no spring. A saddle's order was tested only in the guest's own vibrations. The atom was also dropped into the widest channel in r²SCAN+rVV10 itself, and straight over the potential's best landing if that lay within the sheet and no other drop had reached it. The potential disfavours an unbonded atom, so DFT also followed the way straight through the widest channel. The potential's ways were then considered only if that had a barrier of over 0.3 eV, and without their hops to or from minima over its top. The path is the lowest over all those hops, which may be joined through copies by symmetry. Hops that looked far lower than the highest weren't climbed. No path was tried on which the atom stays behind in place of one of the sheet's, or carries one away, so a lower route may exist.", "lab_check": "This kind missed its only measured barrier: r²SCAN+rVV10 gives 4.2 eV for H through flat graphene, four times the 1.0 eV that one lab infers for it (Sun et al., arXiv:1912.09220), perhaps of another process. H's binding to graphene is within 3% of a value inferred from its lifetime on graphite, and Si's bond in graphene's vacancy within 4% of its imaged length. Six of seven observed sites or moments are right. The exception is H on h-BN, which is seen on B in a thin film, and here rests unbonded. Nothing is checked for the chalcogenides, or for a barrier at a defect.", "known_errors": "The search can miss a lower path or minimum. Two random cases that were searched again, harder and from another seed, gave the same within 1 meV, which is too few to say how often. The cell's size is still untested for atoms. The other functionals are at the main one's lattice constant, so part of their spread is strain. In graphene and h-BN, RPBE gains about 0.8 eV for each Å by which the sheet's bonds lengthen in all, which can be most of a low barrier, and rev-vdW-DF2 a third of that. ", "definitions": "A minimum counts if the guest has pulled none of the sheet's atoms from its place and lies within 3.9 Å of the defect's axis, or else only where no other was found. A landing is the lowest such one that an atom dropped from that side relaxed into, which can lie within the sheet, or any lower one on the paths at over 0.5 Å from the middle on that side, if the way from there has the same top. A barrier is the path's top over that landing, so it leaves out the energy to get away again afterwards. The binding energy is the free atom's and the empty sheet's, less that of the deepest minimum that counts, which needn't lie on the path. A height is over the sheet's middle plane, as that lies about the atom. ", "empty_sheet": {"cell": "B33N35H6", "lattice_constant_A": 2.498, "faces_are_alike": true, "widest_straight_channel_radius_to_the_nuclei_A": 1.78, "buckling_A": 1.87, "cell_moment_muB": 0, "gap_between_the_cells_levels_at_Γ_eV": {"r²SCAN+rVV10": 4.97, "HSE06+D3(BJ)": 5.49}, "about": "It was relaxed from the lowest form that an earlier search, in our DFT code, had found from starts near the plain cut. One whose atoms have hopped to other sites could be lower.", "largest_move_as_the_opening_relaxed_A": 1.53}, "free_atom_moment_muB": {"r²SCAN+rVV10": 1.0, "HSE06+D3(BJ)": 1.0, "rev-vdW-DF2": 1.0, "RPBE+D3(0)": 1.0}, "outcome": "The guest is one of the sheet's own elements, so it can fill an empty site, or change places with one of the sheet's atoms. Only its own passage was searched, and such an exchange may be far easier, so no rate is given.", "energies": {"barrier_from_above_eV": {"r²SCAN+rVV10": 0.12, "HSE06+D3(BJ)": 0.18, "rev-vdW-DF2": 0.14, "RPBE+D3(0)": 0.14}, "binding_energy_eV": {"r²SCAN+rVV10": 0.11, "HSE06+D3(BJ)": 0.03, "rev-vdW-DF2": 0.11, "RPBE+D3(0)": 0.06}, "top_over_the_free_atom_eV": {"r²SCAN+rVV10": 0.01, "HSE06+D3(BJ)": 0.15, "rev-vdW-DF2": 0.04, "RPBE+D3(0)": 0.08}, "deepest_minimum_over_half_a_molecule_of_H₂_eV": {"r²SCAN+rVV10": 2.22, "HSE06+D3(BJ)": 2.23, "rev-vdW-DF2": 2.31, "RPBE+D3(0)": 2.23}, "top_over_half_a_molecule_of_H₂_eV": {"r²SCAN+rVV10": 2.34, "HSE06+D3(BJ)": 2.41, "rev-vdW-DF2": 2.46, "RPBE+D3(0)": 2.37}, "deepest_minimum_over_an_adatom_on_the_perfect_sheet_eV": {"r²SCAN+rVV10": -0.04, "HSE06+D3(BJ)": 0.0, "rev-vdW-DF2": -0.03, "RPBE+D3(0)": -0.01}, "top_over_an_adatom_on_the_perfect_sheet_eV": {"r²SCAN+rVV10": 0.08, "HSE06+D3(BJ)": 0.17, "rev-vdW-DF2": 0.11, "RPBE+D3(0)": 0.13}}, "agreement": {"barrier_from_above": "The 4 functionals span 0.060 eV (50% of r²SCAN+rVV10's value), and agree on the sign.", "binding_energy": "The 4 functionals span 0.080 eV (73% of r²SCAN+rVV10's value), and agree on the sign.", "top_over_the_free_atom": "The 4 functionals span 0.14 eV (1400% of r²SCAN+rVV10's value), and agree on the sign."}, "the_guest's_vibrations_per_cm": {"about": "Harmonic, and negative where imaginary. The sheet is held still, so the top's lowest, which is taken as the one along the path, can be real. Those under about 100, or 200 for H, are within the noise.", "at_the_landing_from_above": [-136, 104, 164], "at_the_top": [-256, 424, 566]}, "what_zero_point_energy_would_add_to_the_barrier_eV": 0.04, "landing_from_above": {"height_A": 1.94, "nearest_neighbours_A": {"H": [2.15, 2.16], "B": [2.76], "N": [2.77]}, "moment_in_the_guest's_paw_sphere_muB": 0.37, "guest_bader_charge_e": -0.01, "largest_move_of_a_sheet_atom_A": 0.01, "cell_moment_muB": {"r²SCAN+rVV10": 1.0, "HSE06+D3(BJ)": 1.0, "rev-vdW-DF2": 1.0, "RPBE+D3(0)": 1.0}, "gap_between_the_cells_levels_at_Γ_eV": {"r²SCAN+rVV10": 2.19, "HSE06+D3(BJ)": 3.78}}, "top_of_the_path": {"height_A": 0.0, "nearest_neighbours_A": {"H": [1.89, 1.89, 1.94, 1.94]}, "moment_in_the_guest's_paw_sphere_muB": 0.37, "guest_bader_charge_e": 0.0, "largest_move_of_a_sheet_atom_A": 0.06, "cell_moment_muB": {"r²SCAN+rVV10": 1.0, "HSE06+D3(BJ)": 1.0, "rev-vdW-DF2": 1.0, "RPBE+D3(0)": 1.0}, "gap_between_the_cells_levels_at_Γ_eV": {"r²SCAN+rVV10": 2.04, "HSE06+D3(BJ)": 3.15}, "energy_of_deforming_the_sheet_alone_eV": 0.01}, "held_in_the_widest_channel": {"about": "In r²SCAN+rVV10 on the quicker settings, with the atom held at the height at which that is narrowest, and all else roughly relaxed on a spring. It needn't be a minimum or a saddle.", "over_the_free_atom_eV": 0.01}, "path": {"about": "From above to below, in r²SCAN+rVV10 on the quicker settings. Energies count from the landing from above, and the images' include the smearing's entropy. Images are only roughly relaxed, on springs, and can lie a few per cent over a saddle. Of two humps in a hop that mirror each other only one was climbed.", "steps": [{"minimum_eV": 0.0, "height_A": 1.94, "nearest_neighbours_A": {"H": [2.15, 2.16], "B": [2.76], "N": [2.77]}}, {"hop": "climbed", "top_eV": 0.12, "images_height_A": [1.94, 1.89, 1.84, 1.56, 1.09, 0.56, -0.0, -0.52, -1.04, -1.53, -1.83, -1.89, -1.94], "images_eV": [0.0, 0.01, 0.02, 0.05, 0.07, 0.1, 0.12, 0.1, 0.07, 0.04, 0.02, 0.01, 0.0], "images_cell_moment_muB": [1.0, 1.0, 1.0, 1.0, 1.0, 1.0, 1.0, 1.0, 1.0, 1.0, 1.0, 1.0, 1.0]}, {"minimum_eV": 0.0, "height_A": -1.94, "nearest_neighbours_A": {"H": [2.15, 2.16], "B": [2.76], "N": [2.77]}}], "crosses_this_far_from_the_axis_A": 0.2}, "structures": {"about": "Cartesian positions in Å, from r²SCAN+rVV10, of the guest and then of 24 of the sheet's atoms about its way.", "cell": [[14.99, 0.0, 0.0], [-7.495, 12.982, 0.0], [0.0, 0.0, 14.0]], "empty": ["B -2.49 2.89 -0.25", "N -1.26 2.26 -0.65", "B 1.25 -3.62 0.21", "N 1.31 -2.20 0.04", "N 2.56 -0.04 -0.02", "B 0.00 2.96 -0.66", "N 1.26 2.32 -0.93", "N 0.00 4.36 -0.33", "B 2.53 -1.46 0.01", "B 3.76 0.72 -0.21", "B 2.51 2.92 -0.55", "N -3.77 -2.18 0.33", "B -3.75 0.71 0.25", "N -2.59 -0.04 0.66", "N -3.71 2.14 0.00", "B -1.27 -3.64 0.55", "B -2.56 -1.48 0.67", "N -1.39 -2.25 0.94", "H -0.58 -1.80 1.33", "H -1.76 0.47 0.91", "H -1.29 1.28 -0.89", "H 1.27 1.39 -1.31", "H 1.70 0.47 0.15", "H 0.45 -1.71 -0.14"], "landing_from_above": ["H 0.18 1.23 1.48", "B -2.49 2.89 -0.25", "N -1.26 2.26 -0.66", "B 1.25 -3.62 0.21", "N 1.31 -2.20 0.03", "N 2.56 -0.04 -0.03", "B 0.00 2.96 -0.66", "N 1.26 2.33 -0.93", "N 0.00 4.36 -0.33", "B 2.53 -1.46 0.00", "B 3.76 0.72 -0.21", "B 2.51 2.92 -0.54", "N -3.77 -2.18 0.32", "B -3.75 0.71 0.25", "N -2.59 -0.04 0.65", "N -3.71 2.15 0.00", "B -1.27 -3.63 0.55", "B -2.56 -1.48 0.66", "N -1.39 -2.25 0.93", "H -0.58 -1.79 1.32", "H -1.75 0.47 0.90", "H -1.29 1.28 -0.90", "H 1.27 1.39 -1.31", "H 1.70 0.46 0.16", "H 0.45 -1.71 -0.14"], "top_of_the_path": ["H -0.14 0.08 -0.01", "B -2.50 2.89 -0.25", "N -1.27 2.28 -0.69", "B 1.25 -3.62 0.21", "N 1.32 -2.20 0.02", "N 2.57 -0.04 -0.06", "B -0.01 2.96 -0.68", "N 1.25 2.33 -0.95", "N 0.00 4.36 -0.32", "B 2.54 -1.47 -0.02", "B 3.76 0.72 -0.23", "B 2.51 2.92 -0.56", "N -3.77 -2.18 0.34", "B -3.75 0.72 0.26", "N -2.60 -0.04 0.69", "N -3.72 2.15 0.00", "B -1.27 -3.64 0.56", "B -2.57 -1.48 0.68", "N -1.39 -2.25 0.94", "H -0.57 -1.79 1.32", "H -1.78 0.48 0.95", "H -1.30 1.30 -0.95", "H 1.26 1.40 -1.34", "H 1.71 0.45 0.12", "H 0.46 -1.71 -0.15"]}, "run_times": ["r²SCAN+rVV10 relaxations of the perfect sheet's unit in VASP, at eight lattice constants (2 atoms): 412 s on 8 vCPUs (AMD EPYC).", "r²SCAN+rVV10 relaxation in VASP, with any trials of other spin states, 11 runs (74 to 75 atoms): 280 to 7,715 s each on 16 vCPUs (AMD EPYC, Intel Xeon).", "a search for resting places and paths, by the learned potential PET-MAD-S 1.6 (75 atoms): 520 s on 8 vCPUs (AMD EPYC).", "r²SCAN+rVV10 relaxation of one image across its path, in VASP, 12 runs (75 atoms): 381 to 1,398 s each on 16 vCPUs (AMD EPYC, Intel Xeon).", "r²SCAN+rVV10 search for a saddle in VASP, with the guest's vibrations and any trials of other spin states there (75 atoms): 2,566 s on 16 vCPUs (Intel Xeon).", "single points in VASP, with any trials of other spin states, by r²SCAN+rVV10, rev-vdW-DF2, RPBE+D3(0), 3 runs (74 to 75 atoms): 448 to 918 s each on 16 vCPUs (AMD EPYC, Intel Xeon).", "single points in VASP, with any trials of other spin states, by r²SCAN+rVV10, HSE06+D3(BJ), 3 runs (74 to 75 atoms): 251 to 677 s each on 32 vCPUs (AMD EPYC, Intel Xeon).", "single points in VASP, with any trials of other spin states, by r²SCAN+rVV10 (74 atoms): 204 s on 16 vCPUs (Intel Xeon).", "the guest's vibrations by finite differences, in r²SCAN+rVV10, in VASP (75 atoms): 803 s on 16 vCPUs (AMD EPYC).", "single points in VASP, with any trials of other spin states, by r²SCAN+rVV10, rev-vdW-DF2, RPBE+D3(0), 2 runs (1 to 2 atoms): 171 to 366 s each on 8 vCPUs (AMD EPYC).", "single points in VASP, with any trials of other spin states, by r²SCAN+rVV10, HSE06+D3(BJ), 2 runs (1 to 2 atoms): 130 to 234 s each on 8 vCPUs (AMD EPYC).", "single points in VASP, with any trials of other spin states, by r²SCAN+rVV10 (1 atoms): 94 s on 8 vCPUs (AMD EPYC).", "r²SCAN+rVV10 relaxation in VASP, with any trials of other spin states (2 atoms): 126 s on 8 vCPUs (AMD EPYC)."]}